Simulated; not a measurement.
{"series": "Interstitials in monolayer GaS", "what_changes": "what is put in", "about": "These values are gathered from the members' own records, and the series may have further members that aren't given here. A pair of members is compared in the methods that have both. The methods disagree on it if two put it in opposite orders, each by more than any stated margin, and it's otherwise too close to tell if one is within that margin. Signs are counted likewise. A percentage is null where the mean size is within the margin. Agreement between methods doesn't show that they're right.", "quantities": [{"quantity": "the neutral defect's formation energy, with every element from its own phase, in eV", "methods_and_checks": ["Plane-wave DFT, of single defects or pairs in free-standing monolayers, in cells of 72 to 252 sites at Γ, with no spin–orbit coupling. Each charge's lowest shape and spin was searched for, and charged cells are corrected to a lone defect. HSE06, r²SCAN+rVV10 and rev-vdW-DF2 are relaxed on their own lattices. The screened hybrid, whose exact exchange follows the sheet's screening, is a single point on HSE06's structure. X_Y is X on a site of Y, v a vacancy, ad an adatom and i an interstitial. The levels missed their lab check, by about 15% of the gap against 12 that were measured on substrates, and ordered those no better than chance. HSE06's type of doping was right in 24 of 26 cases. No formation energy was checked against a measurement."], "members": [{"member": "H_i", "HSE06": 1.69, "r²SCAN+rVV10": 1.59, "rev-vdW-DF2": 1.6}, {"member": "B_i", "note": "At the charge 0 the same atoms were 0.7 eV lower as another defect, in HSE06, which isn't counted.", "HSE06": 3.76, "r²SCAN+rVV10": 3.73, "rev-vdW-DF2": 3.58}, {"member": "C_i", "note": "At the charge 0 the same atoms were 0.1 eV lower as another defect, in HSE06, which isn't counted.", "HSE06": 4.22, "r²SCAN+rVV10": 4.24, "rev-vdW-DF2": 4.05}, {"member": "N_i", "HSE06": 2.21, "r²SCAN+rVV10": 1.92, "rev-vdW-DF2": 2.12}, {"member": "O_i", "HSE06": -2.39, "r²SCAN+rVV10": -2.6, "rev-vdW-DF2": -2.4}, {"member": "S_i", "HSE06": 0.27, "r²SCAN+rVV10": 0.28, "rev-vdW-DF2": 0.29}, {"member": "Ti_i", "note": "At the charge 0 the same atoms were 1.5 eV lower as another defect, in HSE06, which isn't counted.", "HSE06": 2.56, "r²SCAN+rVV10": 2.84, "rev-vdW-DF2": 2.72}, {"member": "Fe_i", "note": "Its reservoir is a metal that HSE06 suits poorly.", "HSE06": 2.02, "r²SCAN+rVV10": 2.14, "rev-vdW-DF2": 2.06}, {"member": "Co_i", "note": "Its reservoir is a metal that HSE06 suits poorly.", "HSE06": 1.23, "r²SCAN+rVV10": 1.46, "rev-vdW-DF2": 1.42}, {"member": "Ni_i", "note": "Its reservoir is a metal that HSE06 suits poorly.", "HSE06": 0.83, "r²SCAN+rVV10": 0.98, "rev-vdW-DF2": 0.92}, {"member": "Cu_i", "note": "At the charge 0 the same atoms were 0.5 eV lower as another defect, in HSE06, which isn't counted.", "HSE06": 2.39, "r²SCAN+rVV10": 2.54, "rev-vdW-DF2": 2.42}, {"member": "Ga_i", "note": "At the charge 0 the same atoms were 1.4 eV lower as another defect, in HSE06, which isn't counted.", "HSE06": 3.52, "r²SCAN+rVV10": 3.5, "rev-vdW-DF2": 3.1}], "agreement": {"margin": 0.1, "all methods": {"on_each_member's_sign": {"agree": 12, "disagree": 0}, "on_each_pair's_order": {"agree": 65, "disagree": 1}}, "r²SCAN+rVV10 against HSE06": {"on_each_member's_sign": {"agree": 12, "disagree": 0}, "on_each_pair's_order": {"agree": 65, "disagree": 1}, "mean_difference": 0.0258, "mean_absolute_difference_as_percent_of_the_mean_size": 5.9, "mean_absolute_difference_in_changes_between_members_as_percent_of_their_mean_size": 10.1}, "rev-vdW-DF2 against HSE06": {"on_each_member's_sign": {"agree": 12, "disagree": 0}, "on_each_pair's_order": {"agree": 65, "disagree": 0, "too_close_to_tell": 1}, "mean_difference": -0.0358, "mean_absolute_difference_as_percent_of_the_mean_size": 5.5, "mean_absolute_difference_in_changes_between_members_as_percent_of_their_mean_size": 9.6}}}, {"quantity": "the (+1/0) level, in eV above the middle of each method's own gap", "methods_and_checks": ["Plane-wave DFT, of single defects or pairs in free-standing monolayers, in cells of 72 to 252 sites at Γ, with no spin–orbit coupling. Each charge's lowest shape and spin was searched for, and charged cells are corrected to a lone defect. HSE06, r²SCAN+rVV10 and rev-vdW-DF2 are relaxed on their own lattices. The screened hybrid, whose exact exchange follows the sheet's screening, is a single point on HSE06's structure. X_Y is X on a site of Y, v a vacancy, ad an adatom and i an interstitial. The levels missed their lab check, by about 15% of the gap against 12 that were measured on substrates, and ordered those no better than chance. HSE06's type of doping was right in 24 of 26 cases. No formation energy was checked against a measurement."], "members": [{"member": "H_i", "note": "HSE06's gap is 3.24 eV. In HSE06 the charge 0 is never the lowest (negative U).", "HSE06": 0.54, "screened hybrid": 0.49, "r²SCAN+rVV10": 0.33, "rev-vdW-DF2": 0.37}, {"member": "B_i", "note": "HSE06's gap is 3.24 eV. At the charge 0 the same atoms were 0.7 eV lower as another defect, in HSE06, which isn't counted.", "HSE06": -0.2, "screened hybrid": -0.31, "r²SCAN+rVV10": -0.39, "rev-vdW-DF2": -0.15}, {"member": "C_i", "note": "HSE06's gap is 3.24 eV. At the charge 0 the same atoms were 0.1 eV lower as another defect, in HSE06, which isn't counted.", "HSE06": -0.8, "screened hybrid": -0.75, "r²SCAN+rVV10": -0.82, "rev-vdW-DF2": -0.9}, {"member": "N_i", "note": "HSE06's gap is 3.24 eV.", "HSE06": -0.99, "screened hybrid": -1.17, "r²SCAN+rVV10": -1.25, "rev-vdW-DF2": -0.94}, {"member": "O_i", "note": "HSE06's gap is 3.24 eV. The defect overlaps its images, so this value depends on the cell's size. In HSE06 and the screened hybrid the perfect sheet's own level for trapped holes is deeper than this one or within 0.2 eV of it, so in this step the defect holds them little better, if at all.", "HSE06": -1.84, "screened hybrid": -1.85}, {"member": "S_i", "note": "HSE06's gap is 3.24 eV. In HSE06 the charge +1 is never the lowest (negative U).", "HSE06": -1.66, "screened hybrid": -1.68, "r²SCAN+rVV10": -1.66, "rev-vdW-DF2": -1.49}, {"member": "Ti_i", "note": "HSE06's gap is 3.24 eV. At the charge +1, r²SCAN+rVV10 has another shape or spin than HSE06, and rev-vdW-DF2 starts from that. At the charge 0 the same atoms were 1.5 eV lower as another defect, in HSE06, which isn't counted. This interstitial is highly metastable, and pushes one of the host's atoms off its site at only some charges. Each form is the lowest that stayed inside the sheet, so its levels and its stable and mid-gap charges may join different centres, and depend on which forms count.", "HSE06": -0.05, "screened hybrid": -0.07, "r²SCAN+rVV10": -0.19, "rev-vdW-DF2": -0.36}, {"member": "Fe_i", "note": "HSE06's gap is 3.24 eV.", "HSE06": -0.17, "screened hybrid": -0.24, "r²SCAN+rVV10": -0.61, "rev-vdW-DF2": -0.76}, {"member": "Co_i", "note": "HSE06's gap is 3.24 eV.", "HSE06": -0.3, "screened hybrid": -0.28, "r²SCAN+rVV10": -0.71, "rev-vdW-DF2": -0.99}, {"member": "Ni_i", "note": "HSE06's gap is 3.24 eV.", "HSE06": -0.3, "screened hybrid": -0.37, "r²SCAN+rVV10": -0.69, "rev-vdW-DF2": -0.77}, {"member": "Cu_i", "note": "HSE06's gap is 3.24 eV. At the charge 0 the same atoms were 0.5 eV lower as another defect, in HSE06, which isn't counted.", "HSE06": 0.6, "screened hybrid": 0.58, "r²SCAN+rVV10": 0.51, "rev-vdW-DF2": 0.48}, {"member": "Ga_i", "note": "HSE06's gap is 3.24 eV. At the charge 0 the same atoms were 1.4 eV lower as another defect, in HSE06, which isn't counted. This interstitial is highly metastable, and pushes one of the host's atoms off its site at only some charges. Each form is the lowest that stayed inside the sheet, so its levels and its stable and mid-gap charges may join different centres, and depend on which forms count.", "HSE06": 0.1, "screened hybrid": 0.03, "r²SCAN+rVV10": -0.02, "rev-vdW-DF2": 0.06}], "agreement": {"margin": 0.1, "all methods": {"on_each_member's_sign": {"agree": 10, "disagree": 0, "too_close_to_tell": 2}, "on_each_pair's_order": {"agree": 54, "disagree": 1, "too_close_to_tell": 11}}, "screened hybrid against HSE06": {"on_each_member's_sign": {"agree": 10, "disagree": 0, "too_close_to_tell": 2}, "on_each_pair's_order": {"agree": 59, "disagree": 0, "too_close_to_tell": 7}, "mean_difference": -0.0458, "mean_absolute_difference_as_percent_of_the_mean_size": 9.1, "mean_absolute_difference_in_changes_between_members_as_percent_of_their_mean_size": 7.8}, "r²SCAN+rVV10 against HSE06": {"on_each_member's_sign": {"agree": 9, "disagree": 0, "too_close_to_tell": 2}, "on_each_pair's_order": {"agree": 48, "disagree": 0, "too_close_to_tell": 7}, "mean_difference": -0.206, "mean_absolute_difference_as_percent_of_the_mean_size": 39.8, "mean_absolute_difference_in_changes_between_members_as_percent_of_their_mean_size": 24.1}, "rev-vdW-DF2 against HSE06": {"on_each_member's_sign": {"agree": 9, "disagree": 0, "too_close_to_tell": 2}, "on_each_pair's_order": {"agree": 45, "disagree": 1, "too_close_to_tell": 9}, "mean_difference": -0.202, "mean_absolute_difference_as_percent_of_the_mean_size": 48.3, "mean_absolute_difference_in_changes_between_members_as_percent_of_their_mean_size": 43.5}}}, {"quantity": "the (0/-1) level, in eV above the middle of each method's own gap", "methods_and_checks": ["Plane-wave DFT, of single defects or pairs in free-standing monolayers, in cells of 72 to 252 sites at Γ, with no spin–orbit coupling. Each charge's lowest shape and spin was searched for, and charged cells are corrected to a lone defect. HSE06, r²SCAN+rVV10 and rev-vdW-DF2 are relaxed on their own lattices. The screened hybrid, whose exact exchange follows the sheet's screening, is a single point on HSE06's structure. X_Y is X on a site of Y, v a vacancy, ad an adatom and i an interstitial. The levels missed their lab check, by about 15% of the gap against 12 that were measured on substrates, and ordered those no better than chance. HSE06's type of doping was right in 24 of 26 cases. No formation energy was checked against a measurement."], "members": [{"member": "H_i", "note": "HSE06's gap is 3.24 eV. In HSE06 the charge 0 is never the lowest (negative U).", "HSE06": 0.05, "screened hybrid": 0.06, "r²SCAN+rVV10": 0.01, "rev-vdW-DF2": 0.0}, {"member": "B_i", "note": "HSE06's gap is 3.24 eV. At the charge 0 the same atoms were 0.7 eV lower as another defect, in HSE06, which isn't counted. At the charge -1 the same atoms were 0.7 eV lower as another defect, in r²SCAN+rVV10's rough search, which isn't counted.", "HSE06": 0.41, "screened hybrid": 0.46, "r²SCAN+rVV10": 0.41, "rev-vdW-DF2": 0.28}, {"member": "C_i", "note": "HSE06's gap is 3.24 eV. At the charge 0 the same atoms were 0.1 eV lower as another defect, in HSE06, which isn't counted.", "HSE06": 0.56, "screened hybrid": 0.42, "r²SCAN+rVV10": 0.32, "rev-vdW-DF2": 0.57}, {"member": "N_i", "note": "HSE06's gap is 3.24 eV.", "HSE06": -0.16, "screened hybrid": -0.1, "r²SCAN+rVV10": -0.19, "rev-vdW-DF2": -0.29}, {"member": "O_i", "note": "No such level was found in or near the gap, though a (0/-2) level was."}, {"member": "S_i", "note": "HSE06's gap is 3.24 eV.", "HSE06": 1.78, "screened hybrid": 1.74, "r²SCAN+rVV10": 1.65, "rev-vdW-DF2": 1.49}, {"member": "Ti_i", "note": "HSE06's gap is 3.24 eV. At the charge 0 the same atoms were 1.5 eV lower as another defect, in HSE06, which isn't counted. This interstitial is highly metastable, and pushes one of the host's atoms off its site at only some charges. Each form is the lowest that stayed inside the sheet, so its levels and its stable and mid-gap charges may join different centres, and depend on which forms count.", "HSE06": 1.14, "screened hybrid": 1.16, "r²SCAN+rVV10": 1.05, "rev-vdW-DF2": 0.83}, {"member": "Fe_i", "note": "HSE06's gap is 3.24 eV.", "HSE06": 1.38, "screened hybrid": 1.39, "r²SCAN+rVV10": 1.04, "rev-vdW-DF2": 0.71}, {"member": "Co_i", "note": "HSE06's gap is 3.24 eV.", "HSE06": 1.38, "screened hybrid": 1.35, "r²SCAN+rVV10": 0.86, "rev-vdW-DF2": 0.52}, {"member": "Ni_i", "note": "HSE06's gap is 3.24 eV.", "HSE06": 1.69, "screened hybrid": 1.71, "r²SCAN+rVV10": 1.51, "rev-vdW-DF2": 1.38}, {"member": "Cu_i", "note": "HSE06's gap is 3.24 eV. At the charge 0 the same atoms were 0.5 eV lower as another defect, in HSE06, which isn't counted.", "HSE06": 0.78, "screened hybrid": 0.83, "r²SCAN+rVV10": 0.71, "rev-vdW-DF2": 0.5}, {"member": "Ga_i", "note": "HSE06's gap is 3.24 eV. At the charge 0 the same atoms were 1.4 eV lower as another defect, in HSE06, which isn't counted. At the charge -1 the same atoms were 0.4 eV lower as another defect, in HSE06, which isn't counted. This interstitial is highly metastable, and pushes one of the host's atoms off its site at only some charges. Each form is the lowest that stayed inside the sheet, so its levels and its stable and mid-gap charges may join different centres, and depend on which forms count.", "HSE06": 0.68, "screened hybrid": 0.69, "r²SCAN+rVV10": 0.6, "rev-vdW-DF2": 0.56}], "agreement": {"margin": 0.1, "all methods": {"on_each_member's_sign": {"agree": 9, "disagree": 0, "too_close_to_tell": 2}, "on_each_pair's_order": {"agree": 44, "disagree": 2, "too_close_to_tell": 9}}, "screened hybrid against HSE06": {"on_each_member's_sign": {"agree": 9, "disagree": 0, "too_close_to_tell": 2}, "on_each_pair's_order": {"agree": 51, "disagree": 0, "too_close_to_tell": 4}, "mean_difference": 0.00182, "mean_absolute_difference_as_percent_of_the_mean_size": 4.4, "mean_absolute_difference_in_changes_between_members_as_percent_of_their_mean_size": 7.7}, "r²SCAN+rVV10 against HSE06": {"on_each_member's_sign": {"agree": 10, "disagree": 0, "too_close_to_tell": 1}, "on_each_pair's_order": {"agree": 49, "disagree": 1, "too_close_to_tell": 5}, "mean_difference": -0.156, "mean_absolute_difference_as_percent_of_the_mean_size": 17.2, "mean_absolute_difference_in_changes_between_members_as_percent_of_their_mean_size": 22.1}, "rev-vdW-DF2 against HSE06": {"on_each_member's_sign": {"agree": 10, "disagree": 0, "too_close_to_tell": 1}, "on_each_pair's_order": {"agree": 45, "disagree": 2, "too_close_to_tell": 8}, "mean_difference": -0.285, "mean_absolute_difference_as_percent_of_the_mean_size": 31.6, "mean_absolute_difference_in_changes_between_members_as_percent_of_their_mean_size": 37.2}}}]}